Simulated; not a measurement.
{"material": "amorphous Hf₀.₆La₀.₄O₁.₈ on GaN", "family": "amorphous insulators on GaN and silicon carbide", "design": {"channel": "GaN", "host": "Hf", "guest": "La", "share": 0.4, "nitrogen": 0}, "what": "one periodic stack of partly crystallised Hf₀.₆La₀.₄O₁.₈ and GaN(0001), with two interfaces", "formula": "Ga120Hf21La14H18N120O72", "method": "Quenched from the melt with the learned potential PET-MAD, and partly relaxed in r²SCAN with the channel's inner planes held. The barriers use this stack's line-up, HSE06 edges for the channel, and dielectric-dependent PBE0 edges for the vibrating glass. The channel is two mirrored halves, whose backs are capped with hydrogen and face each other across a gap.", "check_against_measurements": {"summary": "Barriers for holes were compared with 18 photoemission values from three groups, mostly of simple oxides on GaN. A change of insulator within one group's values was 0.63 eV off, against 1.03 eV for predicting no change, but among the metal oxides alone it was hardly better than predicting no change. Barriers for electrons failed the same check (1.6 eV off, no better than no change), and oxynitrides, the interface's own dipole and the other properties are unchecked.", "properties": {"barrier for holes": {"bar": "missed, with an error in a change of 0.63 eV, where 0.5 was allowed and predicting no change gives 1.03", "least_change_taken_as_resolved": "0.65 eV"}}, "failed": {"barrier for electrons": "an error in a change of 1.63 eV, against a bar of 0.50 and 1.60 for predicting no change"}}, "known_limit": "Against 12 measured cases on GaN and SiC, ten of this method's conduction edges were within about 0.8 eV, as often high as low. MgO's was about 3 eV too low, and that of an oxide of Al and Ti 1.5 eV too high. So a change in the barrier for electrons between insulators was no better than predicting none.", "caveats": ["By our own rule, a cell is partly crystallised if its cations' strongest Bragg peak is over half a perfect crystal's. Glassy ones have 0.15 to 0.4 of it, and some lie between.", "The hybrid's gaps of these glasses can miss those of real films by about 2 eV either way. Silica's is 9.9 eV against a measured 8.9 (Afanas'ev and Stesmans, 2000), and MgO's barriers on GaN are 2.3 eV for holes and 0.1 for electrons, against a measured 1.2 and 2.8 (Supardan and colleagues, 2019)."], "against_photoemission": "This very pair wasn't compared. In the check's HfO₂ on GaN, the barrier for holes is 0.31 eV above the median of 2 series of measurements (whose values span 1.3 eV). This design may miss by another amount.", "quench_ps": 13.8, "partly_crystallised": true, "strongest_bragg_peak_of_the_cations": 0.501, "barriers_ev": {"electrons": 1.553, "holes": 1.126}, "r2scan_gap_at_one_k_point_ev": 1.849, "largest_force_left_ev_angstrom": 0.27, "structure_from_learned_potential": {"lattice_angstrom": [[9.567, 5.524, 0.0], [-9.567, 5.524, 0.0], [0.0, 0.0, 45.456]], "sites_fractional": [["Ga", 0.9899, 0.493, 0.6176], ["Ga", 0.1674, 0.826, 0.6192], ["Ga", 0.0122, 0.0012, 0.6183], ["Ga", 0.1688, 0.3393, 0.6189], ["Ga", 0.3368, 0.6657, 0.6181], ["Ga", 0.3362, 0.1728, 0.6196], ["Ga", 0.5054, 0.5015, 0.6162], ["Ga", 0.6656, 0.83, 0.6158], ["Ga", 0.5016, 0.996, 0.6199], ["Ga", 0.6615, 0.3189, 0.6134], ["Ga", 0.8373, 0.6742, 0.6153], ["Ga", 0.8415, 0.1627, 0.616], ["N", 0.1652, 0.659, 0.6044], ["N", 0.3361, 0.0014, 0.6065], ["N", 0.1706, 0.1725, 0.6041], ["N", 0.3374, 0.5021, 0.6032], ["N", 0.4991, 0.8326, 0.6034], ["N", 0.4996, 0.3309, 0.6023], ["N", 0.6676, 0.6672, 0.6017], ["N", 0.8394, 0.9937, 0.6038], ["N", 0.6685, 0.1543, 0.6021], ["N", 0.827, 0.4974, 0.603], ["N", 0.0093, 0.8349, 0.6026], ["N", 0.0021, 0.334, 0.6031], ["Ga", 0.1666, 0.6657, 0.5609], ["Ga", 0.3339, 0.0006, 0.5617], ["Ga", 0.1674, 0.1678, 0.5609], ["Ga", 0.3335, 0.5003, 0.5604], ["Ga", 0.4995, 0.8335, 0.5603], ["Ga", 0.4989, 0.3327, 0.5597], ["Ga", 0.6664, 0.6665, 0.5594], ["Ga", 0.8346, 0.9989, 0.5604], ["Ga", 0.6665, 0.1637, 0.5596], ["Ga", 0.8329, 0.5, 0.5599], ["Ga", 0.0019, 0.8343, 0.56], ["Ga", 0.001, 0.3339, 0.5602], ["N", 0.0, 0.5, 0.546], ["N", 0.1667, 0.8333, 0.546], ["N", 0.0, 0.0, 0.546], ["N", 0.1667, 0.3333, 0.546], ["N", 0.3333, 0.6667, 0.546], ["N", 0.3333, 0.1667, 0.546], ["N", 0.5, 0.5, 0.546], ["N", 0.6667, 0.8333, 0.546], ["N", 0.5, 0.0, 0.546], ["N", 0.6667, 0.3333, 0.546], ["N", 0.8333, 0.6667, 0.546], ["N", 0.8333, 0.1667, 0.546], ["Ga", 0.0, 0.5, 0.503], ["Ga", 0.1667, 0.8333, 0.503], ["Ga", 0.0, 0.0, 0.503], ["Ga", 0.1667, 0.3333, 0.503], ["Ga", 0.3333, 0.6667, 0.503], ["Ga", 0.3333, 0.1667, 0.503], ["Ga", 0.5, 0.5, 0.503], ["Ga", 0.6667, 0.8333, 0.503], ["Ga", 0.5, 0.0, 0.503], ["Ga", 0.6667, 0.3333, 0.503], ["Ga", 0.8333, 0.6667, 0.503], ["Ga", 0.8333, 0.1667, 0.503], ["N", 0.1667, 0.6667, 0.4889], ["N", 0.3333, 1.0, 0.4889], ["N", 0.1667, 0.1667, 0.4889], ["N", 0.3333, 0.5, 0.4889], ["N", 0.5, 0.8333, 0.4889], ["N", 0.5, 0.3333, 0.4889], ["N", 0.6667, 0.6667, 0.4889], ["N", 0.8333, 1.0, 0.4889], ["N", 0.6667, 0.1667, 0.4889], ["N", 0.8333, 0.5, 0.4889], ["N", 0.0, 0.8333, 0.4889], ["N", 1.0, 0.3333, 0.4889], ["Ga", 0.1667, 0.6667, 0.4458], ["Ga", 0.3333, 1.0, 0.4458], ["Ga", 0.1667, 0.1667, 0.4458], ["Ga", 0.3333, 0.5, 0.4458], ["Ga", 0.5, 0.8333, 0.4458], ["Ga", 0.5, 0.3333, 0.4458], ["Ga", 0.6667, 0.6667, 0.4458], ["Ga", 0.8333, 1.0, 0.4458], ["Ga", 0.6667, 0.1667, 0.4458], ["Ga", 0.8333, 0.5, 0.4458], ["Ga", 0.0, 0.8333, 0.4458], ["Ga", 1.0, 0.3333, 0.4458], ["N", 0.0, 0.5, 0.4318], ["N", 0.1667, 0.8333, 0.4318], ["N", 0.0, 0.0, 0.4318], ["N", 0.1667, 0.3333, 0.4318], ["N", 0.3333, 0.6667, 0.4318], ["N", 0.3333, 0.1667, 0.4318], ["N", 0.5, 0.5, 0.4318], ["N", 0.6667, 0.8333, 0.4318], ["N", 0.5, 0.0, 0.4318], ["N", 0.6667, 0.3333, 0.4318], ["N", 0.8333, 0.6667, 0.4318], ["N", 0.8333, 0.1667, 0.4318], ["Ga", 0.0, 0.5, 0.3887], ["Ga", 0.1667, 0.8333, 0.3887], ["Ga", 0.0, 0.0, 0.3887], ["Ga", 0.1667, 0.3333, 0.3887], ["Ga", 0.3333, 0.6667, 0.3887], ["Ga", 0.3333, 0.1667, 0.3887], ["Ga", 0.5, 0.5, 0.3887], ["Ga", 0.6667, 0.8333, 0.3887], ["Ga", 0.5, 0.0, 0.3887], ["Ga", 0.6667, 0.3333, 0.3887], ["Ga", 0.8333, 0.6667, 0.3887], ["Ga", 0.8333, 0.1667, 0.3887], ["N", 0.1667, 0.6667, 0.3746], ["N", 0.3333, 1.0, 0.3746], ["N", 0.1667, 0.1667, 0.3746], ["N", 0.3333, 0.5, 0.3746], ["N", 0.5, 0.8333, 0.3746], ["N", 0.5, 0.3333, 0.3746], ["N", 0.6667, 0.6667, 0.3746], ["N", 0.8333, 1.0, 0.3746], ["N", 0.6667, 0.1667, 0.3746], ["N", 0.8333, 0.5, 0.3746], ["N", 0.0, 0.8333, 0.3746], ["N", 1.0, 0.3333, 0.3746], ["H", 0.3333, 1.0, 0.3522], ["H", 0.1667, 0.1667, 0.3522], ["H", 0.3333, 0.5, 0.3522], ["H", 0.5, 0.8333, 0.3522], ["H", 0.6667, 0.6667, 0.3522], ["H", 0.6667, 0.1667, 0.3522], ["H", 0.8333, 0.5, 0.3522], ["H", 0.0, 0.8333, 0.3522], ["H", 1.0, 0.3333, 0.3522], ["Ga", 0.9949, 0.4968, 0.0007], ["Ga", 0.1674, 0.8359, 0.0087], ["Ga", 0.9981, 0.0044, 0.9984], ["Ga", 0.1639, 0.3336, 0.0016], ["Ga", 0.3286, 0.6689, 0.9998], ["Ga", 0.3335, 0.1703, 0.9999], ["Ga", 0.4995, 0.5037, 0.0002], ["Ga", 0.6645, 0.8368, 0.9992], ["Ga", 0.5066, 0.0105, 0.0023], ["Ga", 0.6611, 0.3339, 0.0001], ["Ga", 0.8316, 0.6653, 0.9979], ["Ga", 0.8342, 0.1692, 0.0008], ["N", 0.1614, 0.6657, 0.0152], ["N", 0.3346, 0.0036, 0.0147], ["N", 0.165, 0.1655, 0.0141], ["N", 0.3312, 0.5037, 0.0136], ["N", 0.498, 0.8364, 0.014], ["N", 0.4959, 0.3352, 0.0151], ["N", 0.6698, 0.673, 0.0135], ["N", 0.8317, 0.0003, 0.0142], ["N", 0.6712, 0.1742, 0.0153], ["N", 0.83, 0.5004, 0.0139], ["N", 0.9981, 0.8353, 0.0127], ["N", 0.9994, 0.3347, 0.0155], ["Ga", 0.1662, 0.6644, 0.0584], ["Ga", 0.3355, 0.0027, 0.0584], ["Ga", 0.1664, 0.1662, 0.057], ["Ga", 0.3335, 0.5003, 0.0569], ["Ga", 0.5003, 0.8333, 0.057], ["Ga", 0.4998, 0.3339, 0.0573], ["Ga", 0.6673, 0.6678, 0.0566], ["Ga", 0.8329, 0.9999, 0.0569], ["Ga", 0.6685, 0.1687, 0.0577], ["Ga", 0.8326, 0.4999, 0.0568], ["Ga", 0.9969, 0.8334, 0.0574], ["Ga", 0.9998, 0.3331, 0.0577], ["N", 0.0, 0.5, 0.0712], ["N", 0.1667, 0.8333, 0.0712], ["N", 0.0, 0.0, 0.0712], ["N", 0.1667, 0.3333, 0.0712], ["N", 0.3333, 0.6667, 0.0712], ["N", 0.3333, 0.1667, 0.0712], ["N", 0.5, 0.5, 0.0712], ["N", 0.6667, 0.8333, 0.0712], ["N", 0.5, 0.0, 0.0712], ["N", 0.6667, 0.3333, 0.0712], ["N", 0.8333, 0.6667, 0.0712], ["N", 0.8333, 0.1667, 0.0712], ["Ga", 0.0, 0.5, 0.1143], ["Ga", 0.1667, 0.8333, 0.1143], ["Ga", 0.0, 0.0, 0.1143], ["Ga", 0.1667, 0.3333, 0.1143], ["Ga", 0.3333, 0.6667, 0.1143], ["Ga", 0.3333, 0.1667, 0.1143], ["Ga", 0.5, 0.5, 0.1143], ["Ga", 0.6667, 0.8333, 0.1143], ["Ga", 0.5, 0.0, 0.1143], ["Ga", 0.6667, 0.3333, 0.1143], ["Ga", 0.8333, 0.6667, 0.1143], ["Ga", 0.8333, 0.1667, 0.1143], ["N", 0.1667, 0.6667, 0.1284], ["N", 0.3333, 1.0, 0.1284], ["N", 0.1667, 0.1667, 0.1284], ["N", 0.3333, 0.5, 0.1284], ["N", 0.5, 0.8333, 0.1284], ["N", 0.5, 0.3333, 0.1284], ["N", 0.6667, 0.6667, 0.1284], ["N", 0.8333, 1.0, 0.1284], ["N", 0.6667, 0.1667, 0.1284], ["N", 0.8333, 0.5, 0.1284], ["N", 0.0, 0.8333, 0.1284], ["N", 1.0, 0.3333, 0.1284], ["Ga", 0.1667, 0.6667, 0.1714], ["Ga", 0.3333, 1.0, 0.1714], ["Ga", 0.1667, 0.1667, 0.1714], ["Ga", 0.3333, 0.5, 0.1714], ["Ga", 0.5, 0.8333, 0.1714], ["Ga", 0.5, 0.3333, 0.1714], ["Ga", 0.6667, 0.6667, 0.1714], ["Ga", 0.8333, 1.0, 0.1714], ["Ga", 0.6667, 0.1667, 0.1714], ["Ga", 0.8333, 0.5, 0.1714], ["Ga", 0.0, 0.8333, 0.1714], ["Ga", 1.0, 0.3333, 0.1714], ["N", 0.0, 0.5, 0.1855], ["N", 0.1667, 0.8333, 0.1855], ["N", 0.0, 0.0, 0.1855], ["N", 0.1667, 0.3333, 0.1855], ["N", 0.3333, 0.6667, 0.1855], ["N", 0.3333, 0.1667, 0.1855], ["N", 0.5, 0.5, 0.1855], ["N", 0.6667, 0.8333, 0.1855], ["N", 0.5, 0.0, 0.1855], ["N", 0.6667, 0.3333, 0.1855], ["N", 0.8333, 0.6667, 0.1855], ["N", 0.8333, 0.1667, 0.1855], ["Ga", 0.0, 0.5, 0.2285], ["Ga", 0.1667, 0.8333, 0.2285], ["Ga", 0.0, 0.0, 0.2285], ["Ga", 0.1667, 0.3333, 0.2285], ["Ga", 0.3333, 0.6667, 0.2285], ["Ga", 0.3333, 0.1667, 0.2285], ["Ga", 0.5, 0.5, 0.2285], ["Ga", 0.6667, 0.8333, 0.2285], ["Ga", 0.5, 0.0, 0.2285], ["Ga", 0.6667, 0.3333, 0.2285], ["Ga", 0.8333, 0.6667, 0.2285], ["Ga", 0.8333, 0.1667, 0.2285], ["N", 0.1667, 0.6667, 0.2426], ["N", 0.3333, 1.0, 0.2426], ["N", 0.1667, 0.1667, 0.2426], ["N", 0.3333, 0.5, 0.2426], ["N", 0.5, 0.8333, 0.2426], ["N", 0.5, 0.3333, 0.2426], ["N", 0.6667, 0.6667, 0.2426], ["N", 0.8333, 1.0, 0.2426], ["N", 0.6667, 0.1667, 0.2426], ["N", 0.8333, 0.5, 0.2426], ["N", 0.0, 0.8333, 0.2426], ["N", 1.0, 0.3333, 0.2426], ["H", 0.3333, 1.0, 0.2651], ["H", 0.1667, 0.1667, 0.2651], ["H", 0.3333, 0.5, 0.2651], ["H", 0.5, 0.8333, 0.2651], ["H", 0.6667, 0.6667, 0.2651], ["H", 0.6667, 0.1667, 0.2651], ["H", 0.8333, 0.5, 0.2651], ["H", 0.0, 0.8333, 0.2651], ["H", 1.0, 0.3333, 0.2651], ["O", 0.8563, 0.4668, 0.8073], ["Hf", 0.8164, 0.879, 0.8051], ["O", 0.883, 0.1663, 0.9068], ["La", 0.0669, 0.691, 0.9277], ["O", 0.388, 0.5415, 0.7099], ["O", 0.2602, 0.46, 0.7931], ["O", 0.0967, 0.747, 0.7182], ["Hf", 0.3523, 0.3384, 0.7991], ["O", 0.3536, 0.6882, 0.6601], ["O", 0.2465, 0.9292, 0.8494], ["O", 0.8563, 0.1591, 0.6563], ["O", 0.0098, 0.4761, 0.9044], ["O", 0.5166, 0.4948, 0.6564], ["O", 0.65, 0.1019, 0.7714], ["Hf", 0.704, 0.1555, 0.6776], ["O", 0.4895, 0.1345, 0.8842], ["O", 0.1509, 0.0899, 0.9033], ["O", 0.2647, 0.7196, 0.8968], ["Hf", 0.0703, 0.1272, 0.7492], ["O", 0.3308, 0.0133, 0.7378], ["O", 0.9806, 0.0001, 0.958], ["O", 0.146, 0.3129, 0.9613], ["O", 0.4327, 0.3257, 0.9165], ["Hf", 0.2016, 0.5308, 0.8802], ["O", 0.7242, 0.2859, 0.7101], ["O", 0.0449, 0.2947, 0.7553], ["Hf", 0.2362, 0.238, 0.9311], ["O", 0.8525, 0.1706, 0.9606], ["O", 0.1896, 0.1531, 0.7826], ["La", 0.4911, 0.431, 0.8683], ["O", 0.5181, 0.9815, 0.6637], ["O", 0.7087, 0.0127, 0.7066], ["O", 0.5237, 0.3915, 0.707], ["O", 0.3266, 0.1582, 0.9594], ["O", 0.1767, 0.8051, 0.6595], ["O", 0.6525, 0.6153, 0.9004], ["O", 0.7914, 0.6595, 0.7146], ["La", 0.0791, 0.7176, 0.8226], ["Hf", 0.2474, 0.4511, 0.7467], ["O", 0.9512, 0.4828, 0.6579], ["O", 0.0045, 0.4887, 0.9607], ["La", 0.4879, 0.0613, 0.812], ["O", 0.9486, 0.8395, 0.835], ["Hf", 0.8315, 0.9965, 0.934], ["O", 0.6928, 0.7975, 0.8415], ["O", 0.3338, 0.196, 0.6609], ["O", 0.3448, 0.9514, 0.924], ["Hf", 0.5801, 0.564, 0.7303], ["La", 0.881, 0.2552, 0.7947], ["O", 0.7291, 0.1949, 0.835], ["La", 0.1403, 0.593, 0.6843], ["Hf", 0.5111, 0.8095, 0.6867], ["O", 0.8388, 0.6455, 0.9573], ["Hf", 0.659, 0.5092, 0.9361], ["O", 0.2138, 0.2609, 0.7199], ["O", 0.6272, 0.3288, 0.9605], ["O", 0.9096, 0.0716, 0.8255], ["O", 0.4928, 0.9065, 0.8459], ["La", 0.545, 0.238, 0.7409], ["O", 0.3135, 0.705, 0.9611], ["O", 0.1782, 0.3702, 0.9075], ["Hf", 0.6974, 0.5018, 0.7994], ["O", 0.6238, 0.8218, 0.7857], ["La", 0.7372, 0.4838, 0.6756], ["O", 0.0885, 0.5266, 0.8462], ["La", 0.1146, 0.0619, 0.8553], ["O", 0.9497, 0.6863, 0.8867], ["O", 0.5208, 0.522, 0.961], ["O", 0.0443, 0.9992, 0.6586], ["O", 0.1962, 0.3829, 0.6589], ["O", 0.6816, 0.4773, 0.7561], ["Hf", 0.4961, 0.1818, 0.9287], ["O", 0.6421, 0.27, 0.6528], ["O", 0.013, 0.9413, 0.7275], ["O", 0.8436, 0.906, 0.8954], ["O", 0.0893, 0.7729, 0.7747], ["O", 0.207, 0.6032, 0.741], ["La", 0.2146, 0.9851, 0.6879], ["O", 0.682, 0.3721, 0.9072], ["Hf", 0.3813, 0.9277, 0.8795], ["La", 0.7307, 0.0164, 0.8644], ["O", 0.6462, 0.8185, 0.657], ["O", 0.8217, 0.7174, 0.7828], ["O", 0.4295, 0.448, 0.7593], ["O", 0.5302, 0.0465, 0.9622], ["O", 0.452, 0.8528, 0.7286], ["Hf", 0.8065, 0.7335, 0.8712], ["O", 0.3426, 0.8284, 0.792], ["O", 0.8372, 0.7003, 0.655], ["O", 0.5213, 0.288, 0.7971], ["O", 0.5668, 0.926, 0.9032], ["O", 0.3022, 0.2656, 0.8404], ["Hf", 0.9485, 0.751, 0.7436], ["O", 0.3796, 0.5651, 0.8631], ["O", 0.6312, 0.7675, 0.7216], ["O", 0.7285, 0.5406, 0.8479], ["Hf", 0.3458, 0.3706, 0.6804], ["La", 0.8432, 0.8776, 0.6834], ["Hf", 0.4677, 0.8685, 0.9407], ["O", 0.8626, 0.0135, 0.7657], ["Hf", 0.6521, 0.9389, 0.7485], ["O", 0.6534, 0.869, 0.9583], ["La", 0.8285, 0.4118, 0.8671], ["Hf", 0.0018, 0.3346, 0.9347], ["O", 0.5244, 0.5163, 0.8158], ["La", 0.4395, 0.6841, 0.8173], ["Hf", 0.268, 0.8124, 0.7504]]}, "structure_after_r2scan": {"lattice_angstrom": [[9.567, 5.524, 0.0], [-9.567, 5.524, 0.0], [0.0, 0.0, 45.456]], "sites_fractional": [["Ga", 0.9895, 0.4947, 0.6177], ["Ga", 0.1673, 0.8291, 0.6193], ["Ga", 0.0089, 0.0016, 0.6185], ["Ga", 0.1676, 0.3395, 0.6183], ["Ga", 0.3354, 0.6668, 0.6181], ["Ga", 0.3346, 0.1725, 0.6196], ["Ga", 0.503, 0.5016, 0.6163], ["Ga", 0.6639, 0.8308, 0.6159], ["Ga", 0.5011, 0.9979, 0.6194], ["Ga", 0.6615, 0.3214, 0.6132], ["Ga", 0.8358, 0.6746, 0.6155], ["Ga", 0.8398, 0.1642, 0.6159], ["N", 0.1644, 0.6613, 0.6045], ["N", 0.3355, 0.0025, 0.606], ["N", 0.1691, 0.1722, 0.604], ["N", 0.3363, 0.5033, 0.603], ["N", 0.4979, 0.8337, 0.6032], ["N", 0.4983, 0.3312, 0.6024], ["N", 0.6661, 0.6678, 0.6017], ["N", 0.8375, 0.995, 0.6036], ["N", 0.6677, 0.1564, 0.6019], ["N", 0.8268, 0.499, 0.6028], ["N", 0.0077, 0.8359, 0.6027], ["N", 0.001, 0.3354, 0.6029], ["Ga", 0.1665, 0.666, 0.5611], ["Ga", 0.3339, 0.0008, 0.5617], ["Ga", 0.1672, 0.1677, 0.561], ["Ga", 0.3335, 0.5007, 0.5605], ["Ga", 0.4993, 0.8336, 0.5604], ["Ga", 0.4986, 0.3327, 0.5599], ["Ga", 0.6663, 0.6666, 0.5596], ["Ga", 0.8344, 0.999, 0.5605], ["Ga", 0.6664, 0.1639, 0.5596], ["Ga", 0.833, 0.5005, 0.56], ["Ga", 0.0018, 0.8344, 0.5603], ["Ga", 0.0009, 0.3341, 0.5603], ["N", 0.0, 0.5, 0.546], ["N", 0.1667, 0.8333, 0.546], ["N", 0.0, 0.0, 0.546], ["N", 0.1667, 0.3333, 0.546], ["N", 0.3333, 0.6667, 0.546], ["N", 0.3333, 0.1667, 0.546], ["N", 0.5, 0.5, 0.546], ["N", 0.6667, 0.8333, 0.546], ["N", 0.5, 0.0, 0.546], ["N", 0.6667, 0.3333, 0.546], ["N", 0.8333, 0.6667, 0.546], ["N", 0.8333, 0.1667, 0.546], ["Ga", 0.0, 0.5, 0.503], ["Ga", 0.1667, 0.8333, 0.503], ["Ga", 0.0, 0.0, 0.503], ["Ga", 0.1667, 0.3333, 0.503], ["Ga", 0.3333, 0.6667, 0.503], ["Ga", 0.3333, 0.1667, 0.503], ["Ga", 0.5, 0.5, 0.503], ["Ga", 0.6667, 0.8333, 0.503], ["Ga", 0.5, 0.0, 0.503], ["Ga", 0.6667, 0.3333, 0.503], ["Ga", 0.8333, 0.6667, 0.503], ["Ga", 0.8333, 0.1667, 0.503], ["N", 0.1667, 0.6667, 0.4889], ["N", 0.3333, 1.0, 0.4889], ["N", 0.1667, 0.1667, 0.4889], ["N", 0.3333, 0.5, 0.4889], ["N", 0.5, 0.8333, 0.4889], ["N", 0.5, 0.3333, 0.4889], ["N", 0.6667, 0.6667, 0.4889], ["N", 0.8333, 1.0, 0.4889], ["N", 0.6667, 0.1667, 0.4889], ["N", 0.8333, 0.5, 0.4889], ["N", 0.0, 0.8333, 0.4889], ["N", 1.0, 0.3333, 0.4889], ["Ga", 0.1667, 0.6667, 0.4458], ["Ga", 0.3333, 1.0, 0.4458], ["Ga", 0.1667, 0.1667, 0.4458], ["Ga", 0.3333, 0.5, 0.4458], ["Ga", 0.5, 0.8333, 0.4458], ["Ga", 0.5, 0.3333, 0.4458], ["Ga", 0.6667, 0.6667, 0.4458], ["Ga", 0.8333, 1.0, 0.4458], ["Ga", 0.6667, 0.1667, 0.4458], ["Ga", 0.8333, 0.5, 0.4458], ["Ga", 0.0, 0.8333, 0.4458], ["Ga", 1.0, 0.3333, 0.4458], ["N", 0.0, 0.5, 0.4318], ["N", 0.1667, 0.8333, 0.4318], ["N", 0.0, 0.0, 0.4318], ["N", 0.1667, 0.3333, 0.4318], ["N", 0.3333, 0.6667, 0.4318], ["N", 0.3333, 0.1667, 0.4318], ["N", 0.5, 0.5, 0.4318], ["N", 0.6667, 0.8333, 0.4318], ["N", 0.5, 0.0, 0.4318], ["N", 0.6667, 0.3333, 0.4318], ["N", 0.8333, 0.6667, 0.4318], ["N", 0.8333, 0.1667, 0.4318], ["Ga", 0.0, 0.5, 0.3887], ["Ga", 0.1667, 0.8333, 0.3887], ["Ga", 0.0, 0.0, 0.3887], ["Ga", 0.1667, 0.3333, 0.3887], ["Ga", 0.3333, 0.6667, 0.3887], ["Ga", 0.3333, 0.1667, 0.3887], ["Ga", 0.5, 0.5, 0.3887], ["Ga", 0.6667, 0.8333, 0.3887], ["Ga", 0.5, 0.0, 0.3887], ["Ga", 0.6667, 0.3333, 0.3887], ["Ga", 0.8333, 0.6667, 0.3887], ["Ga", 0.8333, 0.1667, 0.3887], ["N", 0.1667, 0.6667, 0.3746], ["N", 0.3333, 1.0, 0.3746], ["N", 0.1667, 0.1667, 0.3746], ["N", 0.3333, 0.5, 0.3746], ["N", 0.5, 0.8333, 0.3746], ["N", 0.5, 0.3333, 0.3746], ["N", 0.6667, 0.6667, 0.3746], ["N", 0.8333, 1.0, 0.3746], ["N", 0.6667, 0.1667, 0.3746], ["N", 0.8333, 0.5, 0.3746], ["N", 0.0, 0.8333, 0.3746], ["N", 1.0, 0.3333, 0.3746], ["H", 0.3333, 1.0, 0.3522], ["H", 0.1667, 0.1667, 0.3522], ["H", 0.3333, 0.5, 0.3522], ["H", 0.5, 0.8333, 0.3522], ["H", 0.6667, 0.6667, 0.3522], ["H", 0.6667, 0.1667, 0.3522], ["H", 0.8333, 0.5, 0.3522], ["H", 0.0, 0.8333, 0.3522], ["H", 1.0, 0.3333, 0.3522], ["Ga", 0.9966, 0.4964, 0.9994], ["Ga", 0.1689, 0.8357, 0.0077], ["Ga", 0.0008, 0.0051, 0.9985], ["Ga", 0.165, 0.3335, 0.0006], ["Ga", 0.332, 0.6644, 0.9997], ["Ga", 0.3341, 0.1693, 0.9996], ["Ga", 0.4996, 0.5019, 0.0002], ["Ga", 0.6656, 0.8367, 0.9987], ["Ga", 0.5056, 0.0098, 0.0], ["Ga", 0.6643, 0.3356, 0.0007], ["Ga", 0.8331, 0.6659, 0.9978], ["Ga", 0.8355, 0.1684, 0.0005], ["N", 0.1646, 0.6657, 0.0141], ["N", 0.336, 0.0033, 0.0145], ["N", 0.1668, 0.1665, 0.014], ["N", 0.3321, 0.5002, 0.0143], ["N", 0.4994, 0.8373, 0.0133], ["N", 0.4971, 0.3339, 0.0151], ["N", 0.6702, 0.6723, 0.0132], ["N", 0.8332, 0.9995, 0.0141], ["N", 0.6703, 0.1716, 0.0145], ["N", 0.8336, 0.5023, 0.0139], ["N", 0.9996, 0.8352, 0.0127], ["N", 0.0006, 0.3349, 0.0151], ["Ga", 0.1662, 0.6642, 0.0577], ["Ga", 0.3359, 0.0027, 0.058], ["Ga", 0.1667, 0.1668, 0.0568], ["Ga", 0.3333, 0.4995, 0.057], ["Ga", 0.5005, 0.834, 0.0565], ["Ga", 0.4996, 0.3337, 0.0573], ["Ga", 0.6673, 0.6678, 0.0564], ["Ga", 0.8329, 0.9997, 0.0568], ["Ga", 0.6678, 0.1678, 0.0572], ["Ga", 0.8333, 0.5003, 0.0567], ["Ga", 0.9972, 0.8335, 0.0572], ["Ga", 0.0, 0.3333, 0.0573], ["N", 0.0, 0.5, 0.0712], ["N", 0.1667, 0.8333, 0.0712], ["N", 0.0, 0.0, 0.0712], ["N", 0.1667, 0.3333, 0.0712], ["N", 0.3333, 0.6667, 0.0712], ["N", 0.3333, 0.1667, 0.0712], ["N", 0.5, 0.5, 0.0712], ["N", 0.6667, 0.8333, 0.0712], ["N", 0.5, 0.0, 0.0712], ["N", 0.6667, 0.3333, 0.0712], ["N", 0.8333, 0.6667, 0.0712], ["N", 0.8333, 0.1667, 0.0712], ["Ga", 0.0, 0.5, 0.1143], ["Ga", 0.1667, 0.8333, 0.1143], ["Ga", 0.0, 0.0, 0.1143], ["Ga", 0.1667, 0.3333, 0.1143], ["Ga", 0.3333, 0.6667, 0.1143], ["Ga", 0.3333, 0.1667, 0.1143], ["Ga", 0.5, 0.5, 0.1143], ["Ga", 0.6667, 0.8333, 0.1143], ["Ga", 0.5, 0.0, 0.1143], ["Ga", 0.6667, 0.3333, 0.1143], ["Ga", 0.8333, 0.6667, 0.1143], ["Ga", 0.8333, 0.1667, 0.1143], ["N", 0.1667, 0.6667, 0.1284], ["N", 0.3333, 1.0, 0.1284], ["N", 0.1667, 0.1667, 0.1284], ["N", 0.3333, 0.5, 0.1284], ["N", 0.5, 0.8333, 0.1284], ["N", 0.5, 0.3333, 0.1284], ["N", 0.6667, 0.6667, 0.1284], ["N", 0.8333, 1.0, 0.1284], ["N", 0.6667, 0.1667, 0.1284], ["N", 0.8333, 0.5, 0.1284], ["N", 0.0, 0.8333, 0.1284], ["N", 1.0, 0.3333, 0.1284], ["Ga", 0.1667, 0.6667, 0.1714], ["Ga", 0.3333, 1.0, 0.1714], ["Ga", 0.1667, 0.1667, 0.1714], ["Ga", 0.3333, 0.5, 0.1714], ["Ga", 0.5, 0.8333, 0.1714], ["Ga", 0.5, 0.3333, 0.1714], ["Ga", 0.6667, 0.6667, 0.1714], ["Ga", 0.8333, 1.0, 0.1714], ["Ga", 0.6667, 0.1667, 0.1714], ["Ga", 0.8333, 0.5, 0.1714], ["Ga", 0.0, 0.8333, 0.1714], ["Ga", 1.0, 0.3333, 0.1714], ["N", 0.0, 0.5, 0.1855], ["N", 0.1667, 0.8333, 0.1855], ["N", 0.0, 0.0, 0.1855], ["N", 0.1667, 0.3333, 0.1855], ["N", 0.3333, 0.6667, 0.1855], ["N", 0.3333, 0.1667, 0.1855], ["N", 0.5, 0.5, 0.1855], ["N", 0.6667, 0.8333, 0.1855], ["N", 0.5, 0.0, 0.1855], ["N", 0.6667, 0.3333, 0.1855], ["N", 0.8333, 0.6667, 0.1855], ["N", 0.8333, 0.1667, 0.1855], ["Ga", 0.0, 0.5, 0.2285], ["Ga", 0.1667, 0.8333, 0.2285], ["Ga", 0.0, 0.0, 0.2285], ["Ga", 0.1667, 0.3333, 0.2285], ["Ga", 0.3333, 0.6667, 0.2285], ["Ga", 0.3333, 0.1667, 0.2285], ["Ga", 0.5, 0.5, 0.2285], ["Ga", 0.6667, 0.8333, 0.2285], ["Ga", 0.5, 0.0, 0.2285], ["Ga", 0.6667, 0.3333, 0.2285], ["Ga", 0.8333, 0.6667, 0.2285], ["Ga", 0.8333, 0.1667, 0.2285], ["N", 0.1667, 0.6667, 0.2426], ["N", 0.3333, 1.0, 0.2426], ["N", 0.1667, 0.1667, 0.2426], ["N", 0.3333, 0.5, 0.2426], ["N", 0.5, 0.8333, 0.2426], ["N", 0.5, 0.3333, 0.2426], ["N", 0.6667, 0.6667, 0.2426], ["N", 0.8333, 1.0, 0.2426], ["N", 0.6667, 0.1667, 0.2426], ["N", 0.8333, 0.5, 0.2426], ["N", 0.0, 0.8333, 0.2426], ["N", 1.0, 0.3333, 0.2426], ["H", 0.3333, 1.0, 0.2651], ["H", 0.1667, 0.1667, 0.2651], ["H", 0.3333, 0.5, 0.2651], ["H", 0.5, 0.8333, 0.2651], ["H", 0.6667, 0.6667, 0.2651], ["H", 0.6667, 0.1667, 0.2651], ["H", 0.8333, 0.5, 0.2651], ["H", 0.0, 0.8333, 0.2651], ["H", 1.0, 0.3333, 0.2651], ["O", 0.8429, 0.4736, 0.8098], ["Hf", 0.8023, 0.8808, 0.8046], ["O", 0.8683, 0.1523, 0.9074], ["La", 0.0519, 0.6777, 0.9233], ["O", 0.3725, 0.5326, 0.7099], ["O", 0.243, 0.4558, 0.7931], ["O", 0.0867, 0.7475, 0.719], ["Hf", 0.3395, 0.3371, 0.7997], ["O", 0.3502, 0.691, 0.6596], ["O", 0.2489, 0.9458, 0.8488], ["O", 0.852, 0.1621, 0.6559], ["O", 0.9926, 0.4574, 0.9024], ["O", 0.508, 0.4897, 0.6562], ["O", 0.6295, 0.0985, 0.7701], ["Hf", 0.7022, 0.1592, 0.6778], ["O", 0.4901, 0.0928, 0.8938], ["O", 0.1388, 0.0737, 0.9038], ["O", 0.198, 0.688, 0.8739], ["Hf", 0.0565, 0.1247, 0.7494], ["O", 0.3201, 0.0132, 0.7392], ["O", 0.997, 0.011, 0.9579], ["O", 0.147, 0.3141, 0.9604], ["O", 0.4184, 0.3139, 0.9152], ["Hf", 0.1575, 0.4882, 0.874], ["O", 0.7186, 0.29, 0.7098], ["O", 0.0306, 0.2928, 0.7548], ["Hf", 0.2246, 0.2218, 0.9313], ["O", 0.8521, 0.1662, 0.9607], ["O", 0.1736, 0.1546, 0.7834], ["La", 0.4692, 0.4427, 0.8695], ["O", 0.5187, 0.9877, 0.6624], ["O", 0.7018, 0.0123, 0.7063], ["O", 0.5159, 0.392, 0.7074], ["O", 0.3281, 0.1531, 0.9593], ["O", 0.177, 0.8145, 0.6596], ["O", 0.6473, 0.6184, 0.9016], ["O", 0.7802, 0.6599, 0.715], ["La", 0.0748, 0.725, 0.8253], ["Hf", 0.2333, 0.4474, 0.747], ["O", 0.9524, 0.4886, 0.6577], ["O", 0.0027, 0.4851, 0.9594], ["La", 0.4765, 0.0606, 0.8117], ["O", 0.939, 0.839, 0.8342], ["Hf", 0.8384, 0.9908, 0.9342], ["O", 0.6802, 0.7951, 0.8415], ["O", 0.3267, 0.1917, 0.6608], ["O", 0.2864, 0.8496, 0.9228], ["Hf", 0.5673, 0.563, 0.7308], ["La", 0.8992, 0.2714, 0.8004], ["O", 0.709, 0.1893, 0.8365], ["La", 0.1385, 0.6012, 0.6849], ["Hf", 0.5069, 0.8162, 0.6864], ["O", 0.8402, 0.6535, 0.9567], ["Hf", 0.6597, 0.5167, 0.9364], ["O", 0.1996, 0.2506, 0.7193], ["O", 0.6413, 0.3383, 0.9612], ["O", 0.8952, 0.0708, 0.8273], ["O", 0.4808, 0.9028, 0.845], ["La", 0.54, 0.2384, 0.742], ["O", 0.3317, 0.6731, 0.9601], ["O", 0.1614, 0.3487, 0.905], ["Hf", 0.6824, 0.504, 0.8], ["O", 0.6108, 0.8209, 0.7849], ["La", 0.73, 0.4833, 0.6768], ["O", 0.0275, 0.4258, 0.8413], ["La", 0.1004, 0.0625, 0.8554], ["O", 0.9343, 0.6743, 0.8819], ["O", 0.5146, 0.5129, 0.961], ["O", 0.0327, 0.9976, 0.6587], ["O", 0.1926, 0.3809, 0.6579], ["O", 0.6744, 0.481, 0.7566], ["Hf", 0.5075, 0.1973, 0.9301], ["O", 0.6445, 0.2748, 0.6524], ["O", 0.9992, 0.9359, 0.729], ["O", 0.838, 0.9012, 0.8952], ["O", 0.0749, 0.7653, 0.7763], ["O", 0.2, 0.6035, 0.7409], ["La", 0.2018, 0.9874, 0.6897], ["O", 0.6694, 0.3717, 0.9077], ["Hf", 0.3571, 0.8953, 0.8787], ["La", 0.7099, 0.0082, 0.8661], ["O", 0.6415, 0.8206, 0.6566], ["O", 0.8059, 0.7193, 0.783], ["O", 0.4154, 0.4442, 0.7595], ["O", 0.5107, 0.0337, 0.9592], ["O", 0.4399, 0.8555, 0.7275], ["Hf", 0.7926, 0.7294, 0.8697], ["O", 0.3279, 0.8239, 0.7928], ["O", 0.8298, 0.6979, 0.655], ["O", 0.5087, 0.2901, 0.7971], ["O", 0.519, 0.8578, 0.9001], ["O", 0.2904, 0.2658, 0.8413], ["Hf", 0.9345, 0.7449, 0.745], ["O", 0.3498, 0.5563, 0.8607], ["O", 0.616, 0.7649, 0.7205], ["O", 0.7003, 0.5342, 0.8486], ["Hf", 0.3372, 0.3674, 0.6808], ["La", 0.8329, 0.8734, 0.6845], ["Hf", 0.459, 0.8472, 0.9401], ["O", 0.85, 0.013, 0.7663], ["Hf", 0.6408, 0.9428, 0.7486], ["O", 0.6596, 0.8675, 0.9575], ["La", 0.8027, 0.4018, 0.8647], ["Hf", 0.9964, 0.327, 0.9341], ["O", 0.5087, 0.5189, 0.8154], ["La", 0.426, 0.6858, 0.8162], ["Hf", 0.256, 0.8115, 0.7511]]}, "definitions": "The barrier for holes is the channel's valence edge less the insulator's, and that for electrons is the insulator's conduction edge less the channel's. By our own rule, the glass's valence edge passes over one filled level for every 20 anions, which in oxides usually puts it 0.2 to 0.7 eV under the highest, and with nitrogen can put it further. Its conduction edge passes over up to as many empty levels that are spread over fewer than ten atoms.", "run_times": ["r²SCAN and HSE06 on the channel's crystal (4 atoms): 11 s on 16 vCPUs (Intel Xeon).", "melt, quench and vibrations of the glass with PET-MAD, 6 runs (98 atoms): 1,473 to 1,861 s each on 4 vCPUs (AMD EPYC).", "r²SCAN relaxation of the glass in the DFT code, 6 runs (98 atoms): 194 to 507 s each on 16 vCPUs (AMD EPYC, Intel Xeon).", "levels of the glass in the DFT code, once with HSE06 and twice with dielectric-dependent PBE0, 6 runs (98 atoms): 481 to 1,260 s each on 16 vCPUs (AMD EPYC, Intel Xeon).", "melt and quench of the insulator on the channel with PET-MAD, 10 runs (275 atoms): 713 to 2,012 s each on 16 vCPUs (AMD EPYC, Intel Xeon).", "r²SCAN relaxation of the stack in the DFT code, 10 runs (365 atoms): 446 to 1,000 s each on 16 vCPUs (AMD EPYC, Intel Xeon)."]}